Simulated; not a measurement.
{"formula": "La2MgO2Se2", "space_group": "P-4m2", "property": "effective masses", "method": {"name": "r²SCAN without spin–orbit coupling or phonons, as the bare bands' conductivity masses, averaged over each edge's carriers at 300 K", "program": "The DFT code and BoltzTraP2 26.3.1", "known_error": "In our tests against HSE06 with spin–orbit coupling, r²SCAN's mean masses were 8% off for the electrons of 12 semiconductors and 13% off for the holes of nine, which were mostly too light."}, "notes": ["A carrier's mass is the harmonic mean over directions.", "The distance to the next band is the least at one k-point, among the states within 0.1 eV of the edge.", "The remaining notes are on the crystal's structure and ground state.", "The gap in r²SCAN is typically 20 to 30% too narrow, by our tests."], "caution": "Some of these results are doubtful; see the notes after them.", "structure": {"cell": {"a": 4.05, "c": 9.329}, "sites": [["La", "2g", 0, 0.5, 0.3676], ["Mg", "1a", 0, 0, 0], ["O", "1c", 0.5, 0.5, 0.5], ["O", "1d", 0, 0, 0.5], ["Se", "2g", 0, 0.5, 0.825]], "relaxed_in": "r²SCAN", "starting_structure": "a calculated one, made by putting other elements into a structure from the Materials Project or the Crystallography Open Database and relaxing it with the learned potential PET-OMat"}, "values": {"electron_mass_mₑ": 0.72, "electron_masses_by_direction_mₑ": {"in the ab plane": 0.49, "along c": 15}, "electron_density_of_states_mass_mₑ": 1.5, "effective_density_of_conduction_states_at_300_K_per_cm3": 4.6e+19, "conduction_bottom_at": "Z", "distance_to_the_next_conduction_band_eV": 0.03, "hole_mass_mₑ": 1.2, "hole_masses_by_direction_mₑ": {"in the ab plane": 0.85, "along c": 5.5}, "hole_density_of_states_mass_mₑ": 6.0, "effective_density_of_valence_states_at_300_K_per_cm3": 3.7e+20, "valence_top_at": "Γ", "distance_to_the_next_valence_band_eV": 0.0}, "ground_state": {"method": "r²SCAN", "program": "dft", "energy_above_hull_meV_per_atom": 53, "magnetic_order": "none"}, "notes_on_the_results": {"notes": ["Two bands meet at the valence top.", "HSE06 puts the conduction bottom at Γ, so the electrons' masses may differ from these."]}, "run_times": {"this_property": ["r²SCAN single point with band energies, 3 runs (7 atoms, 64 k-points): from 6 s (bands at 2 k-points) to 44 s (bands at 173 k-points) on 4 vCPUs (Intel Xeon), summing to 64 s.", "r²SCAN single point with band energies, 4 runs (7 atoms, 64 k-points): from 13 s (bands at 235 k-points) to 22 s (bands at 320 k-points) on 16 vCPUs, summing to 68 s.", "BoltzTraP2, band interpolation and Boltzmann transport (7 atoms, 6 bands, 672 irreducible k-points): 20 s on 4 vCPUs (Intel Xeon).", "Together these used 24 vCPU-minutes."]}}